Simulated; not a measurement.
{"formula": "ZnAu2GeTe4", "space_group": "I-42m", "property": "orbital make-up of the electronic states", "method": {"name": "r²SCAN+rVV10, with Löwdin's projections of the states", "program": "our DFT code", "known_error": "In our tests on 61 crystals, our DFT code and VASP agreed within 0.05 eV on a centre and 1 point on a share nine times in ten, but another choice of orbitals often changes a share by 10 to 60% of itself, and typically moves a centre by 0.1 eV, or by 0.3 for an early metal's d and 0.7 for a metal's p."}, "notes": ["Our DFT code projects the states on free atoms' orbitals, made orthogonal by Löwdin's method, and our own script averages over energy, so counts and shares are approximate.", "A shell's centre is the mean energy of the middle 80% of its filled states, over all its element's atoms, and its marks are the means around their 10% and 90% points. Its count includes its share of the bonds, so a formally empty shell has one too.", "In our tests against measurement (in arXiv:1505.05245 and arXiv:2007.11150), r²SCAN put the d states of Zn and Cd 1.6 to 3.2 eV too high.", "Energies are from the Fermi level, and states are counted down to −12 eV, or −17 for Zn 3d, Ge 4s, Ge 4p, Te 5s and Te 5p. A shell may have gaps between its marks, so its centre is a mean and needn't be a level. Weight in a distant band can pull a mark far out, and the centre too.", "Densities of states are of both spins, and are converged to about 5%, except beside narrow peaks and in dips. Those at the Fermi level are averaged over about 0.1 eV, so beside a steep edge they take in its tail.", "The rest of the states lies in shells that aren't named, such as most elements' outer s, or in no orbital, as between the atoms. Most metals' empty p shells aren't projected on, so their neighbours' counts and shares take in part of that weight.", "These states are calculated without spin–orbit coupling, which would split Au 5d and Te 5p."], "structure": {"cell": {"a": 6.155, "c": 12.488}, "sites": [["Zn", "2a", 0, 0, 0], ["Au", "4d", 0, 0.5, 0.25], ["Ge", "2b", 0, 0, 0.5], ["Te", "8i", 0.2488, 0.2488, 0.3772]], "relaxed_in": "r²SCAN+rVV10", "starting_structure": "a calculated one from the Open Quantum Materials Database"}, "values": {"filled_shells": {"Zn 3d": {"electrons_per_atom": 10.0, "centre_eV": -7.69, "lower_mark_eV": -7.8, "upper_mark_eV": -7.6}, "Au 5d": {"electrons_per_atom": 9.7, "centre_eV": -4.27, "lower_mark_eV": -5.4, "upper_mark_eV": -2.0}, "Ge 4s": {"electrons_per_atom": 1.5, "centre_eV": -9.71, "lower_mark_eV": -13.2, "upper_mark_eV": -5.2}, "Ge 4p": {"electrons_per_atom": 2.4, "centre_eV": null, "lower_mark_eV": null, "upper_mark_eV": -2.2}, "Te 5s": {"electrons_per_atom": 1.8, "centre_eV": -12.03, "lower_mark_eV": -13.1, "upper_mark_eV": -6.7}, "Te 5p": {"electrons_per_atom": 4.5, "centre_eV": -3.53, "lower_mark_eV": -6.3, "upper_mark_eV": -0.9}}, "states_at_the_fermi_level_per_eV_per_atom": 0.11, "mean_states_per_eV_per_atom_in_ranges_from_the_fermi_level": {"−1.5 to 0 eV": 0.42, "−0.3 to 0 eV": 0.15, "0 to 0.3 eV": 0.13, "0 to 1.5 eV": 0.18}, "shares_at_the_fermi_level_percent": {"Te 5p": 65, "Au 5d": 14, "Ge 4s": 10, "Te 5s": 2, "Ge 4p": 1, "the rest": 7}, "states_at_the_fermi_level_per_eV_per_atom_of_its_element": {"Zn 3d": 0.003, "Au 5d": 0.064, "Ge 4s": 0.092, "Ge 4p": 0.013, "Te 5s": 0.005, "Te 5p": 0.15}}, "ground_state": {"method": "r²SCAN+rVV10", "program": "our DFT code", "energy_above_hull_meV_per_atom": 99, "magnetic_order": "none"}, "notes_on_the_results": {"notes": ["Part of Ge 4p lies far down, among the s bands, which pull its lower mark down to −12.1 eV, and can pull its centre too, which comes out at −5.09 eV, so neither is given as a value.", "Within 1.5 eV of the Fermi level the density of states, per eV and atom and averaged over about 0.1 eV, is highest (0.58) at −0.60 eV. Within 1.5 eV of the Fermi level it is lowest (0.018) at +1.20 eV."]}, "run_times": {"this_property": ["Our DFT code, r²SCAN+rVV10 single point with density of states (8 atoms, 7×7×7 k-mesh, 12×12×12 k-mesh for the density of states): 37 s on 16 vCPUs (AMD EPYC)."]}}